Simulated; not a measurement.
{"formula": "Pb2ZrTiO6", "space_group": "P4mm", "property": "dielectric response", "method": {"name": "r²SCAN perturbation theory, at 0 K", "program": "dft", "known_error": "In our tests of r²SCAN on salts of Pb or Bi, without spin–orbit coupling, the static permittivity was typically 17% from the measured one and up to 68% (12 crystals), and no electronic permittivity under 10 was compared with a measurement."}, "notes": ["r²SCAN can greatly overstate the polar distortion of a salt of Pb or Bi, and the frequencies and the static permittivity may then be well off.", "The indices and the reflectance, at normal incidence, hold well below the gap and above the vibrations, and the polarisability is by Clausius and Mossotti's relation. A single permittivity is a mean over directions, and the single index and the reflectance follow from the mean electronic permittivity. The principal indices are listed lowest first, and the birefringence is their spread.", "Tensors have x along a and y in the plane of a and b, and a Born tensor is that of the atom at its site's listed position, with a row for each direction of the field. An element's sites are numbered in the structure's order.", "The listed frequencies are harmonic, at Γ and transverse, with each degenerate set given once. Stability away from Γ wasn't calculated.", "The static permittivity is for a cell that keeps its shape, so it leaves out any part from a piezoelectric strain.", "The remaining notes are on the crystal's structure and ground state.", "The gap in r²SCAN is typically 20 to 30% too narrow, by our tests.", "With spin–orbit coupling a gap in r²SCAN is usually too narrow, so it needn't be nearer the real one than the gap without."], "values": {"static_permittivity": 114, "electronic_permittivity": 5.78, "ionic_permittivity": 109, "refractive_index": 2.4, "principal_refractive_indices": [2.358, 2.426, 2.426], "birefringence": 0.067, "reflectance_below_the_gap": 0.17, "electronic_polarisability_Å3_per_formula_unit": 20.2, "static_permittivity_tensor": [[161, 0, 0], [0, 161, 0], [0, 0, 20.1]], "electronic_permittivity_tensor": [[5.88, 0, 0], [0, 5.88, 0], [0, 0, 5.56]], "born_charges_e": [{"site": "Pb", "mean": 3.53, "tensor": [[3.76, 0, 0], [0, 3.78, 0], [0, 0, 3.05]]}, {"site": "Zr", "mean": 5.77}, {"site": "Ti", "mean": 5.21, "tensor": [[5.37, 0, 0], [0, 5.37, 0], [0, 0, 4.9]]}, {"site": "O1", "mean": -3.04, "tensor": [[-2.4, 0, 0], [0, -2.4, 0], [0, 0, -4.32]]}, {"site": "O2", "mean": -2.62, "tensor": [[-1.87, 0, 0], [0, -1.87, 0], [0, 0, -4.13]]}, {"site": "O3", "mean": -3.09, "tensor": [[-3.6, -0.93, -0.08], [-0.93, -3.6, -0.08], [-0.08, -0.08, -2.08]]}], "infrared_active_frequencies_cm-1": [43, 51, 153, 193, 194, 220, 248, 292, 355, 376, 521, 535, 711, 770], "permittivity_that_each_adds": [0.62, 89.3, 1.33, 0.1, 1.42, 11.7, 0.27, 0.0, 1.54, 0.34, 1.29, 0.26, 0.29, 0.01], "other_optical_frequencies_cm-1": [79, 83, 279, 449, 505], "highest_polar_longitudinal_frequency_cm-1": 808}, "measured": ["Measured on PbZr0.5Ti0.5O3 (perovskite, P4mm): electronic permittivity 5.64 (film, spectroscopic ellipsometry).", "Measured on PbZr0.5Ti0.5O3 (alloy, P4mm): refractive index 2.54 (film, ellipsometry at 633 nm).", "Measured on PbZr0.5Ti0.5O3 (tetragonal perovskite, mainly c-axis oriented, slight rhombohedral content, P4mm): static permittivity 250 (film, along c, 300 K, LCR meter)."], "structure": {"cell": {"a": 5.646, "c": 4.324}, "sites": [["Pb", "2c", 0.5, 0, 0], ["Zr", "1a", 0, 0, 0.4384], ["Ti", "1b", 0.5, 0.5, 0.4486], ["O", "1a", 0, 0, 0.8948], ["O", "1b", 0.5, 0.5, 0.8516], ["O", "4d", 0.2584, 0.2584, 0.3537]], "relaxed_in": "r²SCAN", "starting_structure": "a calculated one from the Materials Project"}, "ground_state": {"method": "r²SCAN", "program": "dft", "energy_above_hull_meV_per_atom": 21, "magnetic_order": "none"}, "notes_on_the_results": {"notes": ["Of the 109 that the ions add to the mean permittivity, 89.3 comes from the vibration at 51 cm⁻¹ (kinetic energy 47% O, 34% Pb and 13% Zr) and 11.7 from that at 220 cm⁻¹ (44% Zr, 42% O and 11% Ti). The lowest vibration that adds 0.1 or more is at 43 cm⁻¹ (93% Pb), and adds 0.62. The polar vibrations' mean frequency, weighted by what each adds and taken over inverse squares, is 56 cm⁻¹.", "The lowest optical vibration's kinetic energy is 93% Pb, and the highest one's 99% O."]}, "run_times": {"this_property": ["r²SCAN DFPT Γ-point phonons, permittivity and Born charges with their ground state (10 atoms, 72 k-points, further k-points of its own for the field's response): 61 s on 4 vCPUs (Intel Xeon 6975P-C).", "r²SCAN DFPT Γ-point phonons with their ground state (10 atoms, 250 k-points): 62 s on 4 vCPUs (Intel Xeon 6975P-C).", "Together these used 8.2 vCPU-minutes."]}}